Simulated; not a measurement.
{"formula": "KZnInBr4", "space_group": "P2_1/m", "property": "orbital make-up of the electronic states", "method": {"name": "r²SCAN+rVV10, with Löwdin's projections of the states", "program": "our DFT code", "known_error": "In our tests on 61 crystals, our DFT code and VASP agreed within 0.05 eV on a centre and 1 point on a share nine times in ten, but another choice of orbitals often changes a share by 10 to 60% of itself, and typically moves a centre by 0.1 eV, or by 0.3 for an early metal's d and 0.7 for a metal's p."}, "notes": ["Our DFT code projects the states on free atoms' orbitals, made orthogonal by Löwdin's method, and our own script averages over energy, so counts and shares are approximate.", "A shell's centre is the mean energy of the middle 80% of its filled states, over all its element's atoms, and its marks are the means around their 10% and 90% points. Its count includes its share of the bonds, so a formally empty shell has one too.", "In our tests against measurement (in arXiv:1505.05245 and arXiv:2007.11150), r²SCAN put the d states of Zn and Cd 1.6 to 3.2 eV too high.", "Energies are from the valence-band top, and states are counted down to −17 eV. A shell may have gaps between its marks, so its centre is a mean and needn't be a level. Weight in a distant band can pull a mark far out, and the centre too.", "The shares of the highest filled and the lowest empty state are means over any states that are degenerate with them. Those within 0.3 eV can differ, since a flatter band nearby can outweigh that state.", "The rest of the states lies in shells that aren't named, such as most elements' outer s, or in no orbital, as between the atoms. Most metals' empty p shells aren't projected on, so their neighbours' counts and shares take in part of that weight.", "These states are calculated without spin–orbit coupling, which would split Br 4p and In 5p.", "The remaining notes are on the crystal's structure and ground state.", "The gap of a halide in r²SCAN+rVV10 is typically 25 to 35% too narrow, by our tests."], "values": {"filled_shells": {"K 3p": {"electrons_per_atom": 6.0, "centre_eV": -12.74, "lower_mark_eV": -12.8, "upper_mark_eV": -12.7}, "Zn 3d": {"electrons_per_atom": 10.0, "centre_eV": -6.09, "lower_mark_eV": -6.2, "upper_mark_eV": -5.4}, "In 5s": {"electrons_per_atom": 2.0, "centre_eV": -2.05, "lower_mark_eV": -4.2, "upper_mark_eV": -0.2}, "In 5p": {"electrons_per_atom": 0.8, "centre_eV": null, "lower_mark_eV": null, "upper_mark_eV": -1.5}, "Br 4p": {"electrons_per_atom": 5.6, "centre_eV": -2.01, "lower_mark_eV": -3.9, "upper_mark_eV": -1.0}}, "shares_within_0.3_eV_of_the_valence_band_top_percent": {"Br 4p": 52, "In 5s": 44, "Zn 3d": 1, "In 5p": 1, "the rest": 2}, "shares_within_0.3_eV_of_the_conduction_band_bottom_percent": {"In 5p": 54, "Br 4p": 11, "In 5s": 1, "the rest": 34}, "shares_of_the_highest_filled_state_percent": {"Br 4p": 54, "In 5s": 43, "Zn 3d": 1, "the rest": 2}, "shares_of_the_lowest_empty_state_percent": {"In 5p": 51, "Br 4p": 10, "the rest": 39}}, "structure": {"cell": {"a": 7.052, "b": 7.293, "c": 9.136, "beta": 109.16}, "sites": [["K", "2e", 0.2091, 0.25, 0.0432], ["Zn", "2e", 0.7888, 0.25, 0.2118], ["In", "2e", 0.2747, 0.25, 0.5735], ["Br", "2e", 0.5777, 0.25, 0.3684], ["Br", "2e", 0.617, 0.25, 0.9371], ["Br", "4f", -0.0188, 0.0059, 0.7254]], "relaxed_in": "r²SCAN+rVV10", "starting_structure": "a calculated one from the Alexandria database"}, "ground_state": {"method": "r²SCAN+rVV10", "program": "our DFT code", "energy_above_hull_meV_per_atom": 9, "magnetic_order": "none"}, "notes_on_the_results": {"notes": ["Part of In 5p lies far down, among the s bands, which pull its lower mark down to −14.5 eV, and can pull its centre too, which comes out at −4.54 eV, so neither is given as a value.", "The highest energy at which K 3p holds most of the states is −12.68 eV, and the next band begins 6.45 eV above that."]}, "run_times": {"this_property": ["Our DFT code, r²SCAN+rVV10 single point with density of states (14 atoms, 48 k-points, 504-point k-mesh for the density of states): 59 s on 16 vCPUs (Intel Xeon)."]}}